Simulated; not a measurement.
{"formula": "DyVO4", "space_group": "I4_1/amd", "property": "relaxed structure and ground state", "method": {"name": "r²SCAN+D4", "program": "our DFT code", "in_general": "The crystal is relaxed with density functional theory in our DFT code, a plane-wave PAW code, using r²SCAN+D4, with spin. That is r²SCAN, a meta-GGA functional, with the D4 correction for dispersion forces. DFT starts from a learned potential's guess (PET-MAD or PET-OMat) where that lies near the starting structure, and from the starting structure too where the guess goes far. A few collinear magnetic orders are tried wherever a moment survives, and the relaxation keeps the starting symmetry unless such an order lowers it. All this is at 0 K, for perfectly ordered crystals, without zero-point energy, spin–orbit coupling or a Hubbard U. D4 adds an attraction between pairs of atoms, whose strength goes by their elements, their numbers of neighbours and their estimated charges, and a term for triples. For many elements the pairs' strength can change abruptly with the number of neighbours, which put steps of up to 40 meV per atom in the energies of their measured crystals as we scaled the cells. Such steps turned up with Be, Na, Mg, K, Ca, Cr, Mn, Fe, Co, Ni, Rb, Sr, Tc, Ru, Pd, In, Sn, Cs, Ba, Eu, Re, Os, Tl and Pb, though seldom with some of them. Smaller ones, of up to about 7 meV per atom, also turned up with some of the other elements, most often Mo and W.", "caveats": ["Holding 4f in the core leaves false steps in formation energy. Beyond La's own error against measurement, our sesquioxides in plain r²SCAN are bound too weakly by 0.4 eV for each Pr, 0.25 for Nd and 0.1 for Sm, and too strongly by up to 0.1 for Tb to Er and 0.2 for Tm.", "The steps are smaller in alloys. The energy above competing phases mostly cancels these steps. A frozen 4f shell overstates the lanthanides' contraction. In our r²SCAN tests against measured cells, insulators' volumes were typically 2% too large with Pr or Nd and 1 to 2% too small with Dy to Tm, against 0.5% too large with Y, La or Lu.", "Our PAW files hold the 4f electrons of Dy in the core, as those of a trivalent ion, so its 4f moments and levels are left out unless a method treats that shell by name."]}, "notes": ["Dy is calculated as trivalent, with its 4f electrons held in the core, so their moment and levels are left out. Its PAW file is pslibrary's, regenerated by Quantum ESPRESSO 7.5's atomic code with an added f projector that was set by agreement with VASP.", "Holding 4f in the core leaves false steps in formation energy. Beyond La's own error against measurement, our sesquioxides in plain r²SCAN are bound too weakly by 0.4 eV for each Pr, 0.25 for Nd and 0.1 for Sm, and too strongly by up to 0.1 for Tb to Er and 0.2 for Tm. Gd's and Lu's, with 4f in the valence, are 0.15 and 0.2 too weak on that scale. The steps are smaller in alloys. The energy above competing phases mostly cancels these steps. A frozen 4f shell overstates the lanthanides' contraction. In our r²SCAN tests against measured cells, insulators' volumes were typically 2% too large with Pr or Nd and 1 to 2% too small with Dy to Tm, against 0.5% too large with Y, La or Lu."], "structure": {"origin_choice": 2, "cell": {"a": 7.102, "c": 6.26}, "sites": [["Dy", "4a", 0, 0.75, 0.125], ["V", "4b", 0, 0.25, 0.375], ["O", "16h", 0, 0.0657, 0.2007]], "relaxed_in": "r²SCAN+D4", "starting_structure": "a measured one from the Crystallography Open Database", "before_relaxation": {"space_group": "I4_1/amd", "origin_choice": 2, "cell": {"a": 7.143, "c": 6.313}, "sites": [["Dy", "4a", 0, 0.75, 0.125], ["V", "4b", 0, 0.25, 0.375], ["O", "16h", 0, 0.065, 0.199]]}}, "values": {"volume_Å3_per_atom": 13.16, "density_g_per_cm3": 5.84, "formation_energy_eV_per_atom": -3.357, "band_gap_eV": 3.35, "least_direct_gap_eV": 3.35, "magnetic_order_without_4f_moments": "none"}, "measured": ["Measured at an unlisted temperature: a = 7.143 Å and c = 6.313 Å (Fuess and Kallel, Journal of Solid State Chemistry 5, 11, 1972; COD 1526060). The relaxed volume is 2.0% smaller. In the measured cell, the relaxed fractional coordinates put every atom within 0.02 Å of its measured place."], "notes_on_the_results": {"notes": ["Relaxed DyVO₄: space group I4_1/amd, 12 atoms in the primitive cell, 13.16 Å³ per atom, 5.84 g/cm³", "Neighbours: Dy has 8 O (4 at 2.29 and 4 at 2.42 Å) [distorted DyO₈ triangular dodecahedron]. V has 4 O at 1.70 Å [VO₄ tetrahedron, angles 100 to 114°]. O has 1 V at 1.70 Å and 2 Dy at 2.29 and 2.42 Å. The shortest Dy–V distance is 3.13 Å, Dy–Dy 3.88 Å and V–V 3.88 Å.", "Formation energy: −3.357 eV per atom, from hcp Dy (space group P6_3/mmc, with weak ferromagnetic 5d moments in r²SCAN+D4), bcc V (space group Im-3m) and O₂ molecules.", "Magnetism: no moments survive from a start with parallel spins. Dy's 4f moment is left out, since its 4f electrons are held in the core.", "Band gap (r²SCAN+D4): 3.35 eV, direct, at Γ."]}, "run_times": {"this_calculation": ["Our DFT code, r²SCAN+D4 single point, 2 runs (12 atoms): 9 s (256 k-points) and 16 s (4×4×4 k-mesh, spin-polarised) on 4 vCPUs (Intel Xeon).", "Our DFT code, r²SCAN+D4 relaxation (12 atoms, 4×4×4 k-mesh, 6 steps): 14 s on 4 vCPUs (AMD EPYC).", "Our DFT code, r²SCAN+D4 single point with band energies, 3 runs (12 atoms, 4×4×4 k-mesh): from 5 s (bands at 9 k-points) to 10 s (bands at 60 k-points) on 4 vCPUs, summing to 20 s.", "Together these used 3.9 vCPU-minutes."]}}